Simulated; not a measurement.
{"formula": "MnNi5As", "space_group": "P4/mmm", "property": "Bader charges", "method": {"name": "r²SCAN, with Bader's analysis of the density", "program": "our DFT code", "known_error": "In our tests on over 100 crystals, our DFT code's and VASP's mean charges of an element differed by 0.01 e in the median, and by about 0.3 e at most, in perchlorates, where our DFT code's match a calculation with all the electrons."}, "notes": ["Sites are numbered by element in the order of the structure's list, and are given only where an element's atoms differ by 0.05 e or more.", "A Bader charge is not an oxidation state: in a salt it's usually smaller, and in an alloy it also counts how the atoms share the space.", "Our own script averages the atoms' charges, and gives any maximum of the density on a bond between two like atoms of a non-metal or metalloid to those atoms.", "Electrons between the atoms, as in an electride, count as an atom's unless the density has a maximum there.", "The remaining notes are on the crystal's structure and ground state.", "r²SCAN can give a metal moments that are too large, or that the real one lacks, and can choose the wrong order."], "values": {"mean_charges_e": {"Mn": 0.72, "Ni": -0.1, "As": -0.21}, "charges_of_unlike_sites_e": {"Ni1": -0.19, "Ni2": -0.08}, "mean_basin_volumes_Å3": {"Mn": 10.3, "Ni": 11.8, "As": 14.9}}, "structure": {"cell": {"a": 3.602, "c": 6.491}, "sites": [["Mn", "1a", 0, 0, 0], ["Ni", "1c", 0.5, 0.5, 0], ["Ni", "4i", 0, 0.5, 0.2728], ["As", "1d", 0.5, 0.5, 0.5]], "relaxed_in": "r²SCAN", "starting_structure": "a calculated one from the Alexandria database"}, "ground_state": {"method": "r²SCAN", "program": "our DFT code", "energy_above_hull_meV_per_atom": 45, "magnetic_order": "ferromagnetic"}, "run_times": {"this_property": ["Our DFT code, r²SCAN single point with Bader charges (7 atoms, 1,024 k-points, spin-polarised): 76 s on 4 vCPUs (AMD EPYC)."]}}